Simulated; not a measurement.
{"formula": "K2PaI8", "space_group": "C2/m", "property": "relaxed structure and formation energy", "method": {"name": "r²SCAN+rVV10", "program": "dft", "known_error": "On compounds of Pa to Cm in our tests, with or without rVV10, it missed over 50 measured formation enthalpies by 0.07 to 0.08 eV per atom and 147 volumes by 2.2% on average. Its competing phases and elements may have used any of our builds. Put on one zero, their energies agreed within 0.13 meV per atom in nine of ten, but about one magnetic run in fifty ended in another state."}, "notes": ["The values with spin–orbit coupling rest on a further run, with no atom moved. All the others leave it out. With Pa to Cm we haven't tested the coupling's effect on the formation energy against measurement, and it can differ much between functionals and between programs.", "The hull is built from a list of measured and predicted phases of these elements, in the same method. Most of those were relaxed by a learned potential and then loosely by DFT, which in a few left the potential's cell as it was.", "In our tests the cohesive energies of Th to Cm missed by up to 1 eV per atom.", "The states at the Fermi level are averaged over about 0.1 eV.", "A label such as I1 counts that element's sites, in the structure's order.", "The formation energy is relative to bcc K, tetragonal Pa and solid I₂.", "Our list of phases has no other structure of this formula, so none was compared.", "Few compounds of Pa have been made, so a missing competing phase is likelier than usual.", "Protactinium has no stable isotope, so this crystal is radioactive."], "caution": "Some of these results are doubtful; see the notes after them.", "structure": {"cell": {"a": 14.373, "b": 11.777, "c": 6.663, "beta": 105.86}, "sites": [["K", "4i", 0.29, 0, 0.9077], ["Pa", "2a", 0, 0, 0], ["I", "4i", 0.182, 0, 0.344], ["I", "4i", 0.4919, 0, 0.7384], ["I", "8j", 0.0864, 0.1785, 0.8002]], "relaxed_in": "r²SCAN+rVV10", "before_relaxation": {"source": "a calculated one from the Alexandria database", "space_group": "C2/m", "cell": {"a": 14.688, "b": 12.961, "c": 6.806, "beta": 104.42}, "sites": [["K", "4i", 0.2908, 0, 0.8944], ["Pa", "2a", 0, 0, 0], ["I", "4i", 0.1762, 0, 0.3292], ["I", "4i", 0.4986, 0, 0.7436], ["I", "8j", 0.0831, 0.163, 0.7975]]}}, "values": {"formation_energy_eV_per_atom": -1.108, "energy_above_hull_meV_per_atom": 76, "cohesive_energy_eV_per_atom": 2.96, "band_gap_eV": 0.0, "states_at_fermi_level_per_eV_per_atom": 0.22, "unenhanced_sommerfeld_coefficient_mJ_per_K2_per_mol_of_atoms": 0.52, "density_g_per_cm3": 4.05, "volume_Å3_per_atom": 49.31, "magnetic_order": "none", "formation_energy_with_spin_orbit_eV_per_atom": -1.111, "band_gap_with_spin_orbit_eV": 0.0, "states_at_fermi_level_with_spin_orbit_per_eV_per_atom": 0.25, "dimensions_of_bonding": 2, "is_polar": false, "nearest_neighbours_Å": {"Pa–I": 2.94, "I–I": 3.25, "K–I": 3.37}, "neighbours": {"K": "6 I at 3.37 to 3.65 Å", "Pa": "6 I (4 at 2.94 and 2 at 2.97 Å) [PaI₆ octahedron]", "I1": "1 Pa at 2.97 Å and 2 K at 3.65 Å", "I2": "2 I at 3.25 and 3.43 Å and 2 K at 3.37 and 3.39 Å", "I3": "1 Pa at 2.94 Å and 1 K at 3.51 Å"}, "lowest_mixture_of_other_formulas": [{"formula": "KPaI6", "space_group": "C2/m", "share_of_atoms": 0.727, "formation_energy_eV_per_atom": -1.199, "structure_is_from": "Alexandria"}, {"formula": "KI3", "space_group": "Pnma", "share_of_atoms": 0.182, "formation_energy_eV_per_atom": -0.867, "structure_is_by_analogy": true}, {"formula": "KI", "space_group": "Fm-3m", "share_of_atoms": 0.091, "formation_energy_eV_per_atom": -1.693, "structure_is_from": "the Materials Project"}], "energy_above_that_mixture_meV_per_atom": 76}, "notes_on_the_results": {"notes": ["DFT reaches this structure both by itself and after a learned potential has taken the relaxation's first steps. No distortion of lower symmetry was looked for, except any that an order of spins or orbitals brings, so the crystal may be unstable against one.", "The strongest bonds, judged by their lengths, form layers, and the shortest contact between those is I–I at 4.01 Å.", "The relaxation ended with a net 0.05 μB in its cell of 11 atoms, which counts as only a trace, so the final run had no spin.", "In our runs, under 1% of the halogen-rich crystals that began from a measured structure were metals without moments. So the real crystal may distort, split its valences or take moments, and have a gap, though HSE06 seldom opened one in such a metal's own structure."]}, "run_times": {"relaxation_and_ground_state": ["The learned potential PET-MAD, first guess at the structure, which DFT may not use (11 atoms): 13 s on 4 vCPUs (AMD EPYC).", "r²SCAN+rVV10 single point, 3 runs (11 atoms): from 13 s (36 k-points, light settings) to 1.9 min (18 k-points, spin-polarised) on 4 vCPUs (Intel Xeon), summing to 2.7 min.", "r²SCAN+rVV10 single point (11 atoms, 36 k-points, spin-polarised, light settings): 16 s on 16 vCPUs (Intel Xeon).", "r²SCAN+rVV10 relaxation, 6 runs (11 atoms): from 19 s (30 k-points, 6 steps) to 55 s (75 k-points, spin-polarised, 10 steps) on 16 vCPUs, summing to 3.7 min.", "r²SCAN+rVV10 single point with band energies (11 atoms, 90 k-points, bands at 156 k-points): 16 s on 16 vCPUs (AMD EPYC).", "r²SCAN+rVV10 single point with density of states (11 atoms, 36 k-points, 288-point k-mesh for the density of states): 25 s on 16 vCPUs (Intel Xeon).", "r²SCAN+rVV10+SOC single point with density of states (11 atoms, 36 k-points, 288-point k-mesh for the density of states): 83 s on 16 vCPUs (Intel Xeon).", "Together these used 1.8 vCPU-hours."]}}